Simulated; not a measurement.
{"formula": "Sr6Mg23", "space_group": "Fm-3m", "property": "electron–phonon coupling and superconductivity", "method": {"name": "An attempt at harmonic phonons and their coupling to the electrons by linear response in r²SCAN, without spin–orbit coupling, and then at the isotropic Eliashberg equations, with an assumed μ* of 0.13, the conventional value (arXiv:cond-mat/9604124), which we take at the phonons' root mean square energy", "program": "dft"}, "notes": ["The DFT code relaxed the crystal again in r²SCAN, where its volume is the same. Linear response gave its harmonic phonons and their coupling to the electrons, on a mesh that stands for a supercell 15 Å wide. The electrons' smearing of 0.4 eV, with which the phonons were calculated, can hide a weak charge-density wave. For the sums over the Fermi surface, the phonons and their coupling were interpolated onto a much denser mesh."], "caution": "Some of these results are doubtful; see the notes after them.", "structure": {"cell": {"a": 14.894}, "sites": [["Sr", "24e", 0.2926, 0, 0], ["Mg", "4a", 0, 0, 0], ["Mg", "24d", 0, 0.25, 0.25], ["Mg", "32f", 0.1223, 0.1223, 0.1223], ["Mg", "32f", 0.3248, 0.3248, 0.3248]], "relaxed_in": "r²SCAN", "starting_structure": "a calculated one from the Materials Project"}, "values": {"electron_phonon_coupling_lambda": null, "superconducting_temperature_K": null}, "ground_state": {"method": "r²SCAN", "program": "dft", "energy_above_hull_meV_per_atom": 0, "magnetic_order": "none"}, "notes_on_the_results": {"notes": ["No value is given. Its Fermi surface has features that are too fine for the mesh. There were 2 runs, in which the phonons' mesh, the k-points and the Fermi surface's mesh stood for supercells of the following widths. At 15, 30 and 89 Å, the Fermi surface wasn't well resolved, and λ was 0.26. At 15, 30 and 119 Å, the Fermi surface wasn't well resolved, and λ was 0.25. No larger mesh was tried, by our limits on a calculation's memory and time.", "The run's numbers follow all the same. They may be far off.", "Coupling: λ = 0.25, with 0.64 states per eV per atom at r²SCAN's Fermi level. The phonons that couple have a logarithmic mean of 15.3 meV and a root mean square of 19.1 meV, so λ⟨ω²⟩ = 93 meV². That product goes inversely as the mass of the atoms that move, so it weighs light atoms most, and compares the strength of scattering only between crystals of like masses. The highest phonon is 33.7 meV.", "Phonons under 18.3 meV give half of λ. By wavevector, the 48% of the zone that couples most strongly gives half. The three lowest of the 87 branches give 9%. By the atoms that move, Sr gives 0.07 and Mg gives 0.18.", "Transition: the isotropic Eliashberg equations give none down to 0.1 K with an assumed repulsion of μ* = 0.13, or even 0.10.", "The coupling makes the electrons 1 + λ = 1.25 times as heavy, and with that their heat capacity over the temperature is γ = 55.20 mJ/(mol K²) per formula unit. The bands alone give a plasma energy of E = 2.6 eV and a Fermi speed of v = 0.34 × 10⁶ m/s, in the mean over directions. With no isotropic transition, no gap, penetration depth or coherence length is given.", "With an eighth of the points on the mesh for the Fermi surface, λ comes out 28% higher. The density of states on the mesh for the Fermi surface is 7% below the converged one, so λ is probably about as much too low. The figure that is given for the states at the Fermi level is the converged one, and not the mesh's. These numbers are from the run at 15, 30 and 119 Å. At q = (0.5, 0.5, 0.5) in the reciprocal axes of the cell that is given, where a distortion would double the primitive cell, the phonons are merely interpolated, so an instability there could be missed."], "on_the_method": {"known_error": "In our tests on 39 superconductors it gave 0.3 to 5.5 times the measured transition temperature, and typically 1.3 times, on 20 its λ was typically 1.5 times the value inferred from experiment, and a few metals that hardly superconduct, or don't, got transitions of up to 12 K. Those runs had passed the checks that this one failed."}}, "run_times": {"this_property": ["r²SCAN single point (29 atoms, 16 k-points): 9 s on 4 vCPUs (AMD EPYC).", "r²SCAN single point (29 atoms, 5×5×5 k-mesh): 9 s on 16 vCPUs (AMD EPYC).", "r²SCAN relaxation (29 atoms, 4×4×4 k-mesh, 3 steps): 8 s on 16 vCPUs (AMD EPYC).", "r²SCAN DFPT electron–phonon coupling with its ground state, Boltzmann resistivity and Eliashberg equations, 2 runs (29 atoms, 32 k-points, 4-point q-mesh): 8.3 h (864-point fine k- and q-mesh) and 9.9 h (2,048-point fine k- and q-mesh) on 60 vCPUs (Intel Xeon).", "Together these used 1092 vCPU-hours.", "Of these, the runs added for the Boltzmann equation for a metal (methods run: r²SCAN, r²SCAN DFPT) used 496 vCPU-hours.", "Of these, the runs added for Eliashberg theory (methods run: r²SCAN DFPT) used 596 vCPU-hours.", "A calculation may also rest on runs that weren't added for it."]}}